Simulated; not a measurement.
{"formula": "MgCdSe2", "space_group": "R3m", "property": "second-order optical susceptibility", "method": {"name": "r²SCAN perturbation theory to third order, for the electrons at low frequency with the ions held, on the structure from r²SCAN+rVV10", "program": "The DFT code, with our own scripts for the figures over directions", "known_error": "In our tests on 17 crystals with gaps over 1.5 eV in r²SCAN, a main entry was typically 15% from the one measured with infrared light and at worst 3 times it, in NaNO₂, and small entries were far rougher."}, "notes": ["The response has local fields but no excitons, and keeps r²SCAN's own gap, which is about 1.9 eV on its k-mesh, though a mesh can miss the band edges.", "d is half of χ⁽²⁾, in Voigt's notation with x along a and z along c. Symmetry, and Kleinman's at low frequency, gives the entries that aren't listed, and all change sign in the inverted crystal.", "A powder's d is Kurtz and Perry's root mean square over orientations, which ignores phase matching. The largest d is a size, without its sign.", "Miller's ratio is the powder's d over the cube of the mean linear susceptibility.", "The remaining notes are on the crystal's structure and ground state.", "The gap in r²SCAN+rVV10 is typically 20 to 30% too narrow, by our tests."], "values": {"powder_d_pm_per_V": 10.6, "largest_d_with_pump_and_harmonic_polarised_alike_pm_per_V": 14.7, "light_polarised_for_that_d": "at θ = 73° from z and φ = −30° from x", "d_pm_per_V": {"d33": -13.4, "d22": 11.6, "d31": 6.07}, "refractive_indices_for_light_polarised": {"across c": 2.288, "along c": 2.271}, "miller_ratio_pm_per_V": 0.142}, "structure": {"cell": {"a": 4.256, "c": 20.802}, "sites": [["Mg", "3a", 0, 0, 0], ["Cd", "3a", 0, 0, 0.4979], ["Se", "3a", 0, 0, 0.3709], ["Se", "3a", 0, 0, 0.8768]], "relaxed_in": "r²SCAN+rVV10", "starting_structure": "a calculated one from the Alexandria database"}, "ground_state": {"method": "r²SCAN+rVV10", "program": "dft", "energy_above_hull_meV_per_atom": 15, "magnetic_order": "none"}, "run_times": {"this_property": ["r²SCAN DFPT Raman tensors and χ⁽²⁾ with their ground state (4 atoms, 6×6×6 k-mesh, 12×12×12 k-mesh for the density and further k-points of its own for the field's response): 80 s on 16 vCPUs (AMD EPYC)."]}}